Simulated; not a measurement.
{"formula": "Zr2Pd2InBi", "space_group": "I-42d", "property": "band gap", "method": {"name": "HSE06, without phonons or spin–orbit coupling, but for the values that name the coupling", "program": "dft", "known_error": "In our tests on nine compounds of Pd, Pt or Ir without moments, none an oxide, fluoride or chloride, HSE06 missed the measured gap by 0.3 eV on average, either way."}, "notes": ["The change that spin–orbit coupling makes to the gap is from HSE06 made self-consistent with it."], "structure": {"cell": {"a": 6.414, "c": 12.87}, "sites": [["Zr", "8c", 0, 0, 0.2447], ["Pd", "8d", 0.247, 0.25, 0.125], ["In", "4a", 0, 0, 0], ["Bi", "4b", 0, 0, 0.5]], "relaxed_in": "r²SCAN", "starting_structure": "a calculated one from the Open Quantum Materials Database"}, "values": {"band_gap_eV": 0.58, "gap_type": "direct", "valence_top_at": "Γ", "conduction_bottom_at": "Γ", "least_direct_gap_eV": 0.58, "band_gap_with_spin_orbit_eV": 0.54, "least_direct_gap_with_spin_orbit_eV": 0.54}, "ground_state": {"method": "r²SCAN", "program": "dft", "energy_above_hull_meV_per_atom": 0, "band_gap_eV": 0.5, "band_gap_with_spin_orbit_eV": 0.47, "magnetic_order": "none"}, "notes_on_the_results": {"notes": ["The coupling changes the ground state's gap, and its direct gaps on average, by so little that the bands are taken not to be inverted by it."]}, "run_times": {"this_property": ["HSE06 single point with band energies, 2 runs (12 atoms): 49 s (32 k-points, bands at 2 k-points) and 92 s (75 k-points, bands at 4 k-points) on 16 vCPUs (AMD EPYC).", "HSE06+SOC single point with band energies (12 atoms, 75 k-points, bands at 1 k-point): 7.0 min on 32 vCPUs (AMD EPYC).", "Together these used 4.4 vCPU-hours."]}}